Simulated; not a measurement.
{"formula": "Cs3As", "space_group": "P6_3cm", "property": "the gap in a hybrid that is tuned to an exact condition in this crystal", "method": {"name": "an optimally tuned hybrid, starting from the crystal as relaxed in r²SCAN+rVV10", "program": "Our DFT code; Quantum ESPRESSO 7.5 and the patched development version 8.0dev_s227 for the tuning; Wannier90 4.0.3", "run_in": "an optimally tuned hybrid with spin–orbit coupling", "in_general": "It is a PBE-based variant of Wing et al.'s hybrid (arXiv:2012.03278). Exact exchange has a share 1/ε∞ at long range. At short range it is tuned until removing an electron from a valence Wannier function costs its level's depth. Elements beyond Ni bring spin–orbit coupling. On 16 simple solids' measured cells, ours missed measured gaps by 0.13 eV on average, 0.4 at worst, allowing for omitted zero-point motion. Quantum ESPRESSO gives the energies, Wannier90 the function, pydefect the images' term and our DFT code the bands. Our own scripts find the share and the function's level and spread, and take spin–orbit coupling and off-mesh edges from a simpler hybrid.", "caveats": ["With r²SCAN's permittivity in place of a hybrid's, this version's gaps lay 0.1 eV under the published method's on average in 16 solids, and 0.3 eV under at most."]}, "notes": ["The crystal as relaxed in r²SCAN+rVV10 was calculated, with no atom moved, in a hybrid based on PBE whose share of exact exchange changes smoothly with the distance between electrons, from one value to another, and is half-way at 1.3 Å. That distance, set by a range parameter of 0.2 per bohr, is held fixed. Quantum ESPRESSO and Wannier90 tuned the share, and our DFT code gave the bands.", "The share at short range was tuned on a Wannier function of the topmost isolated valence bands (3 per formula unit), the one whose mean level was highest in a first trial. Its centre is at As, and its spread is 4.93 Å²."], "structure": {"cell": {"a": 10.652, "c": 11.097}, "sites": [["Cs", "2a", 0, 0, 0], ["Cs", "4b", "1/3", "2/3", 0.1554], ["Cs", "6c", 0.29, 0, 0.2556], ["Cs", "6c", 0.3705, 0, 0.926], ["As", "6c", 0.3271, 0, 0.5894]], "relaxed_in": "r²SCAN+rVV10", "starting_structure": "a measured one from the Crystallography Open Database"}, "values": {"band_gap_by_the_optimally_tuned_hybrid_in_eV": 0.88, "excess_of_the_least_direct_gap_over_the_band_gap_by_the_optimally_tuned_hybrid_in_eV": 0.04, "tuned_share_of_exact_exchange_at_short_range_in_%": 23, "spread_of_the_Wannier_function_that_it's_tuned_on_in_Å²": 4.93}, "notes_on_the_results": {"notes": ["At long range the share is 14.5%, the inverse of the electronic permittivity, which by perturbation theory in r²SCAN is 6.91, the mean of the principal values 6.48, 7.12 and 7.12.", "In exact theory, taking an electron out of the highest filled level costs just that level's depth. A solid's bands are too spread out to show whether a hybrid obeys this, so it is asked of the function. In a cell of 24 atoms, with 0.29 eV added for the hole's periodic images, taking the electron out cost 0.01 eV more than the depth at a share of 22%, and 0.03 eV less than the depth at a share of 26%. A straight line through those gives the tuned share, 23.0%. An error of a tenth in the images' term would move that by 2.8 points.", "Band gap in the tuned hybrid, with spin–orbit coupling: 0.88 eV, indirect, from a point near k = (0, 0, 0.33) to Γ. At their nearest, the two edges' k-points lie 0.19 Å⁻¹ apart. The least direct gap is 0.91 eV, at Γ. Without the coupling the band gap is 0.89 eV. Here k is in the reciprocal axes of the conventional cell."]}, "run_times": {"this_calculation": ["Our DFT code, r²SCAN DFPT permittivity and Born charges with their ground state (24 atoms, 4×4×4 k-mesh, further k-points of its own for the field's response): 4.5 min on 16 vCPUs (Intel Xeon).", "pydefect, image-charge correction: 3 s on 4 vCPUs (AMD EPYC).", "Our DFT code, PBE-based global hybrid single point (24 atoms, 2×2×2 k-mesh): 83 s on 32 vCPUs (AMD EPYC).", "Our DFT code, PBE-based global hybrid single point with band energies (24 atoms, 2×2×2 k-mesh, bands at 4 k-points): 2.3 min on 32 vCPUs (AMD EPYC).", "Our DFT code, range-separated hybrid single point (24 atoms, 2×2×2 k-mesh): 73 s on 32 vCPUs (AMD EPYC).", "Our DFT code, r²SCAN+SOC single point with band energies (24 atoms, 3×3×3 k-mesh, with a search for the band edges over many further k-points): 41 s on 16 vCPUs (AMD EPYC).", "Our DFT code, PBE-based global hybrid+SOC single point with band energies (24 atoms, 2×2×2 k-mesh, bands at 1 k-point): 17 min on 32 vCPUs (AMD EPYC)."]}}